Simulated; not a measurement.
{"material": "amorphous SiO₂/largely crystalline HfO₂ with an oxide layer of 75% Dy and 25% Sr", "family": "dipole layers between amorphous silica and largely crystalline hafnia", "design": {"dopant": "Dy", "codopant": "Sr", "share": 25}, "added_cations_1e14_per_cm2": {"Dy": 5.44, "Sr": 1.81}, "method": "Learned potentials made this structure. NEP89 quenched the two films, and PET-MAD relaxed them, and then, with every mass set to 25 u, melted the middle of the stack at 5000 K, held it at 3200 K for 4.5 ps, cooled it to 1400 K in 9 ps and then to 100 K, and relaxed it. r²SCAN in our DFT code at 500 eV (PAW, Γ point, dipole correction) then relaxed it for up to 12 steps, towards 0.12 eV/Å. Atoms tagged 0 stayed where the potentials put them, and those tagged 2 moved as one body. The undoped stacks' and crystalline oxides' values were calculated beforehand in our DFT code, with the same PAW files. A threshold shift is the vacuum step of a blank, which is the same stack with a layer of HfO₂, less this stack's. The learned potential is poor for open 4f shells, so it melted Y in place of Dy, and only the DFT relaxation tells the two apart. There Dy is trivalent, with its 4f electrons held in the core, so their levels are left out of the gap.", "check_against_measurements": "This method missed its check: for six elements, differences between mean shifts were 0.32 V off, where 0.25 was allowed and predicting no change gives 0.44. That supports a large change's direction, and not its size. The other quantities are unchecked. Measured with Dy alone, in other stacks: about −0.25 V from a 1 nm cap, of which an unknown share reached the interface (Van Elshocht et al., Journal of Vacuum Science and Technology B 27, 209, 2009). Measured with Sr alone, in other stacks: the most negative of five caps of unknown dose (Kirsch et al., Applied Physics Letters, 2008), whose shifts were 0.25 to 0.6 V in size (Sivasubramani et al., VLSI Symposium 2007).", "limits": "There is no silicon channel, gate metal or fixed charge, and the layer was put at the interface by hand. The potentials have no explicit long-range electrostatics. PET-MAD's energies favour large dipoles more than r²SCAN's do, so it probably exaggerates differences between layers. The slab's free faces can set its gap. The melt's height is fixed by an assumed volume for each oxide, which the added thickness mostly repeats.", "note": "This is one small glass. Its step scatters from glass to glass by 0.6 to 1.2 V, depending on the layer, so only the mean of many is a prediction. A state's shares are as our DFT code divides it among the atoms, and another division would give other shares.", "caution": "Some of these results are doubtful; see the notes after them.", "zero_of_the_shifts": "The blank only adds HfO₂ to HfO₂, which should shift nothing, yet its vacuum step lies 0.26 ± 0.05 V from that of the stack with no layer, for an unknown cause. So the zero of these shifts is unsure by about that much, and those from the blank were mostly more negative than the measured ones.", "threshold_shift_of_all_cells_V": {"mean": -0.654, "standard_error": 0.077, "cells": 128, "mean_from_the_stack_with_no_layer": -0.39}, "r2SCAN": {"vacuum_step_hafnia_less_silica_eV": -1.029, "slab_gap_eV": 3.572, "highest_filled_state_shares": {"Si": 0.01, "O": 0.93, "Hf": 0.01, "Dy": 0.04, "Sr": 0.02}, "lowest_empty_state_shares": {"Si": 0.04, "O": 0.59, "Hf": 0.22, "Dy": 0.14, "Sr": 0.01}, "threshold_shift_V": -0.665, "largest_force_left_eV_per_angstrom": 0.128, "dopants": {"Dy": {"effective_coordination_number": 4.84, "oxygen_bond_angstrom": 2.236, "share_of_its_oxygens_on_Si": 0.73, "share_of_its_oxygens_on_Hf": 0.42}, "Sr": {"effective_coordination_number": 6.52, "oxygen_bond_angstrom": 2.558, "share_of_its_oxygens_on_Si": 0.29, "share_of_its_oxygens_on_Hf": 0.71}}, "Si_O_Si_bridges": 37, "oxygens_on_one_Si": 22, "O_O_bonds": 0}, "structure_from_the_learned_potentials": {"cell_angstrom": [10.5, 10.5, 29.0], "elements": "Si O O O O O Si O O O O O Si Si O Si O O O Si O O O Si O Si Si Si O O Si Si O Si Si Si O O O Si Si O Si O O Si O O O O O Si O Si O O O O Si O Si O Si O O O O O O O O O O O O O O O Hf Hf O O O O O Hf Hf Hf Hf O O O O O O O Hf O Hf Hf O Hf O Hf Hf O O O O O Hf O O O O O O Hf O O O Hf O O Hf Hf O Hf O O Hf O Hf Hf O Hf O O O O O O Hf Hf Dy Dy Dy O O O O O Sr Sr Dy O O O Dy O O O Dy", "tags": "1101111100111111100001001000011101100010000010000010101010100010111001111112221212212121112122112122222122211121121221121211111222122122111222111111111111111111111", "positions_angstrom": [[3.078, 0.732, 14.096], [0.996, 3.755, 12.152], [5.498, 1.942, 7.814], [5.886, 7.935, 11.94], [3.55, 0.991, 12.557], [2.864, 6.529, 10.669], [2.074, 6.068, 9.384], [9.214, 10.4, 17.852], [8.62, 5.064, 6.715], [3.021, 6.167, 8.021], [4.794, 5.271, 16.582], [6.628, 5.01, 10.981], [6.332, 9.16, 10.965], [5.917, 4.13, 12.195], [9.605, 8.866, 13.065], [6.985, 10.161, 15.136], [7.782, 9.621, 11.499], [2.45, 4.68, 5.812], [6.457, 4.384, 8.043], [3.416, 8.642, 6.276], [3.221, 0.674, 7.454], [8.301, 5.939, 9.21], [1.993, 8.897, 7.071], [6.089, 3.212, 6.992], [6.156, 8.904, 14.48], [8.752, 9.887, 7.337], [2.376, 6.126, 6.506], [6.188, 8.374, 7.826], [5.011, 3.895, 5.989], [3.783, 1.62, 9.933], [0.28, 3.703, 10.702], [4.574, 1.326, 11.34], [9.232, 0.253, 6.037], [8.187, 5.431, 10.751], [10.198, 2.842, 16.646], [0.744, 7.982, 7.598], [3.233, 3.182, 7.807], [9.786, 8.64, 7.509], [0.971, 7.369, 9.129], [7.53, 5.58, 7.83], [8.826, 3.444, 6.616], [0.48, 1.343, 7.655], [0.002, 1.269, 6.095], [3.533, 9.895, 5.245], [1.122, 4.761, 9.683], [3.462, 3.5, 6.208], [7.404, 2.807, 6.144], [4.726, 8.61, 7.209], [8.807, 0.345, 8.656], [3.287, 2.171, 5.301], [9.236, 1.083, 12.728], [3.953, 1.818, 8.356], [4.178, 0.153, 15.12], [2.821, 0.724, 5.848], [3.526, 8.034, 14.631], [9.991, 2.781, 5.688], [5.451, 2.636, 11.674], [9.069, 2.975, 8.158], [9.277, 10.165, 12.035], [6.768, 6.92, 7.408], [9.789, 1.638, 8.715], [0.836, 6.633, 6.668], [2.01, 8.487, 14.213], [7.237, 9.408, 7.163], [5.38, 10.461, 11.078], [0.062, 2.209, 10.047], [10.298, 3.932, 15.394], [3.229, 7.18, 5.594], [1.272, 0.677, 5.334], [10.34, 9.793, 10.864], [9.879, 1.457, 15.813], [6.231, 8.615, 9.429], [1.825, 7.664, 12.84], [7.266, 3.489, 15.885], [6.537, 9.268, 19.154], [10.141, 5.194, 23.706], [2.084, 5.2, 23.745], [7.652, 3.452, 21.937], [4.717, 8.881, 16.135], [0.936, 10.444, 23.326], [8.414, 9.402, 15.46], [10.178, 3.444, 21.748], [2.085, 8.693, 23.745], [6.35, 10.254, 16.649], [4.886, 5.206, 23.687], [10.056, 10.376, 19.687], [3.516, 8.698, 22.21], [2.497, 1.477, 18.126], [4.805, 3.445, 19.514], [8.911, 8.702, 20.075], [4.887, 1.705, 23.688], [8.698, 6.388, 15.307], [10.178, 6.946, 21.749], [4.927, 6.95, 21.728], [3.823, 8.904, 20.083], [9.134, 3.356, 17.775], [8.769, 5.202, 22.233], [0.826, 8.146, 15.278], [8.769, 1.702, 22.232], [0.936, 6.946, 23.327], [7.654, 6.954, 21.937], [6.177, 10.454, 23.32], [4.886, 8.703, 23.684], [3.132, 5.48, 17.429], [0.938, 3.445, 23.327], [2.398, 10.446, 21.927], [4.926, 3.449, 21.732], [3.362, 7.588, 17.502], [2.682, 2.174, 14.721], [8.943, 5.098, 20.132], [6.179, 3.453, 23.32], [8.982, 1.601, 20.123], [0.829, 8.392, 19.562], [7.326, 5.203, 23.75], [3.688, 1.718, 20.003], [2.401, 3.449, 21.93], [10.141, 8.702, 23.704], [10.344, 9.945, 16.191], [6.293, 1.916, 19.439], [2.088, 1.695, 23.745], [6.915, 1.05, 14.406], [6.179, 6.953, 23.317], [8.049, 6.825, 18.362], [3.734, 3.143, 17.805], [2.432, 8.987, 18.669], [0.025, 6.442, 16.194], [1.103, 2.676, 17.42], [3.518, 1.698, 22.213], [7.329, 1.705, 23.755], [7.65, 10.455, 21.938], [8.146, 3.34, 19.443], [7.326, 8.705, 23.751], [3.517, 5.201, 22.212], [5.256, 0.137, 19.648], [2.398, 6.949, 21.925], [8.768, 8.704, 22.231], [3.76, 5.218, 19.56], [1.642, 10.245, 17.059], [6.167, 7.678, 16.86], [4.925, 10.452, 21.731], [10.146, 1.695, 23.701], [10.177, 10.442, 21.746], [9.826, 6.884, 19.421], [7.794, 8.754, 17.656], [4.02, 6.94, 12.419], [1.694, 3.94, 14.151], [0.207, 7.8, 11.339], [6.481, 4.448, 18.896], [1.453, 0.454, 19.453], [0.561, 5.935, 18.065], [9.878, 8.123, 17.258], [8.748, 6.633, 11.717], [5.286, 2.331, 15.888], [5.677, 6.956, 19.478], [7.895, 7.662, 13.566], [9.25, 4.225, 10.919], [1.849, 10.123, 14.074], [4.607, 4.926, 12.777], [8.415, 2.608, 14.15], [7.1, 4.005, 13.245], [4.018, 10.449, 17.968], [1.929, 5.536, 15.737], [7.036, 5.385, 16.695]]}, "structure_after_r2SCAN": {"cell_angstrom": [10.5, 10.5, 29.0], "elements": "Si O O O O O Si O O O O O Si Si O Si O O O Si O O O Si O Si Si Si O O Si Si O Si Si Si O O O Si Si O Si O O Si O O O O O Si O Si O O O O Si O Si O Si O O O O O O O O O O O O O O O Hf Hf O O O O O Hf Hf Hf Hf O O O O O O O Hf O Hf Hf O Hf O Hf Hf O O O O O Hf O O O O O O Hf O O O Hf O O Hf Hf O Hf O O Hf O Hf Hf O Hf O O O O O O Hf Hf Dy Dy Dy O O O O O Sr Sr Dy O O O Dy O O O Dy", "tags": "1101111100111111100001001000011101100010000010000010101010100010111001111112221212212121112122112122222122211121121221121211111222122122111222111111111111111111111", "positions_angstrom": [[3.306, 0.717, 14.017], [1.034, 3.795, 12.054], [5.498, 1.942, 7.814], [5.948, 8.014, 11.902], [3.783, 0.773, 12.462], [2.875, 6.358, 10.651], [2.053, 6.013, 9.355], [9.555, 10.271, 17.614], [8.62, 5.064, 6.715], [3.021, 6.167, 8.021], [5.039, 5.09, 16.313], [6.66, 5.113, 11.223], [6.475, 9.187, 10.918], [5.854, 4.09, 12.253], [9.845, 8.964, 12.969], [7.301, 10.201, 15.104], [7.958, 9.526, 11.455], [2.45, 4.68, 5.812], [6.457, 4.384, 8.043], [3.416, 8.642, 6.276], [3.221, 0.674, 7.454], [8.254, 5.901, 9.245], [1.993, 8.897, 7.071], [6.089, 3.212, 6.992], [6.395, 9.048, 14.361], [8.752, 9.887, 7.337], [2.376, 6.126, 6.506], [6.188, 8.374, 7.826], [5.011, 3.895, 5.989], [3.766, 1.54, 9.91], [0.241, 3.71, 10.664], [4.687, 1.292, 11.233], [9.232, 0.253, 6.037], [8.215, 5.463, 10.806], [10.693, 2.754, 16.404], [0.744, 7.982, 7.598], [3.233, 3.182, 7.807], [9.786, 8.64, 7.509], [1.007, 7.364, 9.118], [7.53, 5.58, 7.83], [8.826, 3.444, 6.616], [0.48, 1.343, 7.655], [0.002, 1.269, 6.095], [3.533, 9.895, 5.245], [1.014, 4.765, 9.592], [3.462, 3.5, 6.208], [7.404, 2.807, 6.144], [4.726, 8.61, 7.209], [8.807, 0.345, 8.656], [3.287, 2.171, 5.301], [9.379, 1.148, 12.5], [3.953, 1.818, 8.356], [4.396, 0.233, 15.094], [2.821, 0.724, 5.848], [3.781, 8.079, 14.461], [9.991, 2.781, 5.688], [5.405, 2.707, 11.512], [9.069, 2.975, 8.158], [9.445, 10.2, 11.891], [6.768, 6.92, 7.408], [9.789, 1.638, 8.715], [0.836, 6.633, 6.668], [2.262, 8.511, 14.068], [7.237, 9.408, 7.163], [5.693, 10.598, 10.893], [0.05, 2.214, 10.035], [10.687, 3.917, 15.216], [3.229, 7.18, 5.594], [1.272, 0.677, 5.334], [10.462, 9.789, 10.693], [10.311, 1.385, 15.564], [6.281, 8.575, 9.418], [2.094, 7.818, 12.627], [7.773, 3.44, 15.832], [6.838, 9.014, 19.005], [10.453, 4.966, 23.431], [2.396, 4.972, 23.47], [7.964, 3.224, 21.662], [5.015, 8.884, 16.008], [1.248, 10.217, 23.051], [8.684, 9.313, 15.315], [10.49, 3.216, 21.474], [2.397, 8.466, 23.47], [6.691, 10.202, 16.612], [5.197, 4.978, 23.412], [10.412, 10.194, 19.432], [3.828, 8.471, 21.936], [2.93, 1.249, 17.796], [5.18, 3.208, 19.186], [9.224, 8.508, 19.754], [5.199, 1.477, 23.414], [8.944, 6.324, 15.044], [10.49, 6.718, 21.474], [5.238, 6.723, 21.454], [4.13, 8.653, 19.842], [9.693, 3.13, 17.624], [9.081, 4.974, 21.958], [1.045, 8.033, 15.018], [9.08, 1.474, 21.958], [1.248, 6.719, 23.053], [7.966, 6.726, 21.663], [6.489, 10.226, 23.046], [5.197, 8.475, 23.41], [3.374, 5.442, 17.165], [1.249, 3.218, 23.053], [2.71, 10.218, 21.652], [5.238, 3.221, 21.458], [3.672, 7.442, 17.27], [2.959, 2.228, 14.439], [9.277, 4.896, 19.858], [6.49, 3.225, 23.045], [9.324, 1.387, 19.867], [1.142, 8.192, 19.385], [7.637, 4.976, 23.475], [4.019, 1.49, 19.724], [2.712, 3.221, 21.656], [10.453, 8.474, 23.43], [10.66, 9.853, 15.949], [6.666, 1.702, 19.276], [2.399, 1.467, 23.47], [7.332, 1.088, 14.386], [6.49, 6.726, 23.043], [8.373, 6.619, 18.087], [4.346, 2.674, 17.468], [2.716, 8.806, 18.478], [0.3, 6.301, 15.939], [1.658, 2.593, 17.078], [3.829, 1.47, 21.938], [7.64, 1.477, 23.48], [7.962, 10.227, 21.664], [8.514, 3.126, 19.147], [7.637, 8.477, 23.476], [3.828, 4.973, 21.938], [5.612, -0.054, 19.407], [2.709, 6.721, 21.651], [9.08, 8.476, 21.957], [4.04, 4.955, 19.17], [1.979, 10.023, 16.796], [6.469, 7.602, 16.621], [5.237, 10.224, 21.457], [10.457, 1.468, 23.427], [10.488, 10.214, 21.471], [10.159, 6.684, 19.161], [8.137, 8.611, 17.509], [4.15, 6.934, 12.293], [2.153, 4.038, 13.828], [0.352, 7.832, 11.292], [6.834, 4.259, 18.619], [1.804, 0.25, 19.145], [0.946, 5.791, 17.791], [10.19, 7.962, 17.049], [8.883, 6.661, 11.689], [5.605, 2.583, 15.366], [5.966, 6.743, 19.228], [8.11, 7.778, 13.533], [9.196, 4.183, 10.986], [2.04, 10.143, 14.036], [4.47, 4.827, 12.803], [8.749, 2.688, 14.011], [6.871, 3.765, 13.423], [4.356, 10.139, 17.75], [2.236, 5.572, 15.424], [7.299, 5.344, 16.493]]}, "notes_on_the_results": {"known_limit": "Where our DFT code holds a lanthanide's 4f shell in the core, it uses pslibrary's PAW files with an added f projector. That projector was set by agreement with VASP, so a repeat in VASP isn't wholly independent. "}, "run_times": ["melt and quench of 2 cells with the learned potential PET-MAD, 64 runs (163 atoms): 3,008 to 5,317 s each on 4 vCPUs (AMD EPYC, Intel Xeon).", "r²SCAN relaxation in our DFT code, 128 runs (163 atoms): 132 to 800 s each on 16 vCPUs (AMD EPYC, Intel Xeon).", "HSE06 single point in our DFT code, 4 runs (163 atoms): 485 to 1,202 s each on 16 vCPUs (AMD EPYC, Intel Xeon)."]}